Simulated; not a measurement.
{"series": "TaBr4*, on the clean faces of conductors", "what_changes": "the face", "about": "These values are gathered from the members' own records, and the series may have further members that aren't given here. A pair of members is compared in the methods that have both. The methods disagree on it if two put it in opposite orders, each by more than any stated margin, and it's otherwise too close to tell if one is within that margin. Signs are counted likewise. A percentage is null where the mean size is within the margin. Agreement between methods doesn't show that they're right.", "quantities": [{"quantity": "the energy of TaBr4(g) → TaBr4*, in eV", "methods_and_checks": ["Plane-wave PAW DFT. rev-vdW-DF2 made the structures and vibrations, from starts that learned potentials proposed, and r²SCAN+rVV10, optB88-vdW and RPBE are single points on those structures. optB88-vdW is close kin to rev-vdW-DF2, so their agreement shows little, and RPBE has no dispersion, so it binds large fragments too weakly. A star marks what is adsorbed. Each fragment is alone in its cell on a clean face, where a film that grows is crowded and rough. Energies are electronic, with no zero-point energy unless they say so. Against 9 binding energies of H, O and small molecules on Ru, Rh and Ir, derived from measurements, the mean absolute error was 0.33 eV (29% of the mean size) in rev-vdW-DF2, 0.49 (43%) in r²SCAN+rVV10, 0.33 (29%) in optB88-vdW and 0.29 (25%) in RPBE. In rev-vdW-DF2, all of them were too strong. RPBE's error is mostly that of NH₃ and two alkanes, which it binds too weakly or not at all. In rev-vdW-DF2, 7 differences between them of over 0.2 eV (0.61 on average) were 25% off, and 100% had the right sign. So rev-vdW-DF2 missed our pass mark (0.2 eV and 25%, with differences under 50% off and 85% right in sign). Trends between faces are barely tested. No measured case had a halogen, a precursor or a large ligand, or was on Mo or a compound. In all 26 whole reactions that were checked against tabulated enthalpies (of metal halides, carbonyls and RuO₄), all four methods put the way from the gaseous precursor to the film too far uphill, by a mean 1.6 to 1.9 eV a molecule (47% to 57% of the mean size). Their spread doesn't show this error, and how it's shared among the steps is unknown."], "members": [{"member": "Al₃Ta(110)", "rev-vdW-DF2": -3.42, "r²SCAN+rVV10": -3.39, "optB88-vdW": -3.37, "RPBE": -1.93}, {"member": "TaSi₂(10-12)", "rev-vdW-DF2": -3.12, "r²SCAN+rVV10": -3.08, "optB88-vdW": -2.92, "RPBE": -1.41}, {"member": "ε-TaN(10-11)", "note": "In DFT 1 of its 4 starts didn't stay whole, and the lowest of those became TaBr2* + 2 Br*, so this minimum may be a high and short-lived one, whose energy is no guide to how strongly the face binds it.", "rev-vdW-DF2": -5.45, "r²SCAN+rVV10": -5.73, "optB88-vdW": -5.45, "RPBE": -3.45}], "agreement": {"margin": 0.05, "all methods but RPBE": {"on_each_member's_sign": {"agree": 3, "disagree": 0}, "on_each_pair's_order": {"agree": 3, "disagree": 0}}, "all methods": {"on_each_member's_sign": {"agree": 3, "disagree": 0}, "on_each_pair's_order": {"agree": 3, "disagree": 0}}, "r²SCAN+rVV10 against rev-vdW-DF2": {"on_each_member's_sign": {"agree": 3, "disagree": 0}, "on_each_pair's_order": {"agree": 3, "disagree": 0}, "mean_difference": -0.07, "mean_absolute_difference_as_percent_of_the_mean_size": 2.9, "mean_absolute_difference_in_changes_between_members_as_percent_of_their_mean_size": 13.7}, "optB88-vdW against rev-vdW-DF2": {"on_each_member's_sign": {"agree": 3, "disagree": 0}, "on_each_pair's_order": {"agree": 3, "disagree": 0}, "mean_difference": 0.0833, "mean_absolute_difference_as_percent_of_the_mean_size": 2.1, "mean_absolute_difference_in_changes_between_members_as_percent_of_their_mean_size": 8.6}, "RPBE against rev-vdW-DF2": {"on_each_member's_sign": {"agree": 3, "disagree": 0}, "on_each_pair's_order": {"agree": 3, "disagree": 0}, "mean_difference": 1.73, "mean_absolute_difference_as_percent_of_the_mean_size": 43.4, "mean_absolute_difference_in_changes_between_members_as_percent_of_their_mean_size": 21.9}}}]}